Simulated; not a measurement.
{"formula": "IrNb9S20", "space_group": "P-1", "property": "one free layer's structure and bands, and the energy to peel it off the crystal", "method": {"name": "r²SCAN+rVV10", "program": "dft", "known_error": "In our tests its exfoliation energies lay within the wide scatter of measurements for three crystals and 35% under the one measurement for a fourth, and of gapless layers only graphene has been compared, whose work function it put 0.3 eV too low."}, "notes": ["The layer's values leave out spin–orbit coupling.", "The shortest contact between the crystal's layers is S–S.", "The layer was relaxed with about 14 Å of vacuum between its images, keeping its symmetry, and wasn't tested for distortions or unstable vibrations. Its cell is converged to about 0.3% by its stress, with any steps made between relaxations in fixed cells.", "The space group and the ground state are the bulk crystal's, as are the sizes of the errors in the later notes, though their warnings about the method hold for the layer too."], "caution": "The crystal's structure or ground state is in some doubt; see the notes after the results.", "structure": {"free_layer": {"layer_group_in_its_standard_setting": "p-1", "cell": {"a": 6.81, "b": 14.751, "gamma": 97.01}, "columns": ["element", "x", "y", "height_Å"], "atoms": [["Ir", 0.0, 0.0, 0.0], ["Nb", 0.2115, 0.7793, -0.099], ["Nb", 0.3944, 0.5854, -0.036], ["Nb", 0.1079, 0.3975, -0.029], ["Nb", 0.2802, 0.1766, -0.017], ["Nb", 0.5, 0.0, 0.0], ["Nb", 0.7198, 0.8234, 0.017], ["Nb", 0.8921, 0.6025, 0.029], ["Nb", 0.6056, 0.4146, 0.036], ["Nb", 0.7885, 0.2207, 0.099], ["S", 0.635, 0.5363, -1.603], ["S", 0.7467, 0.9423, -1.588], ["S", 0.831, 0.3388, -1.545], ["S", 0.129, 0.5327, -1.538], ["S", 0.4479, 0.7327, -1.524], ["S", 0.9295, 0.7353, -1.51], ["S", 0.5373, 0.1371, -1.468], ["S", 0.0181, 0.1299, -1.46], ["S", 0.2285, 0.9307, -1.413], ["S", 0.3341, 0.3293, -1.406], ["S", 0.6659, 0.6707, 1.406], ["S", 0.7715, 0.0693, 1.413], ["S", 0.9819, 0.8701, 1.46], ["S", 0.4627, 0.8629, 1.468], ["S", 0.0705, 0.2647, 1.51], ["S", 0.5521, 0.2673, 1.524], ["S", 0.871, 0.4673, 1.538], ["S", 0.169, 0.6612, 1.545], ["S", 0.2533, 0.0578, 1.588], ["S", 0.365, 0.4637, 1.603]], "relaxed_in": "r²SCAN+rVV10"}, "bulk_crystal": {"cell": {"a": 6.789, "b": 9.057, "c": 10.656, "alpha": 76.78, "beta": 81.26, "gamma": 67.94}, "sites": [["Ir", "1a", 0, 0, 0], ["Nb", "1d", 0.5, 0, 0], ["Nb", "2i", 0.1024, 0.1802, 0.1782], ["Nb", "2i", 0.1919, 0.4101, 0.4133], ["Nb", "2i", 0.292, 0.6018, 0.6054], ["Nb", "2i", 0.428, 0.7893, 0.7776], ["S", "2i", 0.0455, 0.526, 0.7684], ["S", "2i", 0.0466, 0.6941, 0.4275], ["S", "2i", 0.1477, 0.8869, 0.6312], ["S", "2i", 0.162, 0.7233, 0.9699], ["S", "2i", 0.2492, 0.9013, 0.1665], ["S", "2i", 0.2495, 0.0735, 0.8339], ["S", "2i", 0.3359, 0.1147, 0.3706], ["S", "2i", 0.3467, 0.2861, 0.0337], ["S", "2i", 0.4421, 0.4926, 0.2321], ["S", "2i", 0.4531, 0.3142, 0.5724]], "relaxed_in": "r²SCAN+rVV10", "starting_structure": "a calculated one from the Materials Project"}}, "values": {"exfoliation_energy_meV_per_Å2": 22.9, "exfoliation_energy_meV_per_atom": 76, "layer_band_gap_eV": 0.0, "layer_states_at_fermi_level_per_eV_per_atom": 0.32, "layer_work_function_eV": 5.62, "layer_magnetic_order": "none", "layer_thickness_between_outermost_nuclei_Å": 3.21, "layer_strain_when_freed_percent": {"least": -0.1, "greatest": 0.3}, "layer_spacing_in_the_crystal_Å": 5.93, "shortest_contact_between_layers_Å": 3.37}, "ground_state": {"method": "r²SCAN+rVV10", "program": "dft", "energy_above_hull_meV_per_atom": 52, "magnetic_order": "none", "kind_of_order_is_decided_in_this_method": false}, "notes_on_the_results": {"notes": ["The remaining notes are on the crystal's structure and ground state.", "The magnetic order is undecided, since the lowest states are too close to rank with confidence."]}, "run_times": {"this_property": ["r²SCAN+rVV10 single point, 12 runs (30 atoms): from 27 s (32 k-points, cell with vacuum) to 95 s (352 k-points) on 16 vCPUs (AMD EPYC), summing to 13 min.", "r²SCAN+rVV10 relaxation in a fixed cell, 5 runs (30 atoms, 32 k-points, cell with vacuum): from 52 s (6 steps) to 72 s (8 steps) on 16 vCPUs (AMD EPYC), summing to 5.3 min.", "r²SCAN+rVV10 single point with band energies (30 atoms, 32 k-points, bands at 68 k-points, cell with vacuum): 66 s on 16 vCPUs (AMD EPYC).", "Together these used 5.2 vCPU-hours."]}}